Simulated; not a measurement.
{"formula": "YPtZn", "space_group": "Pnma", "property": "surface energy and work function", "of": {"face": "(0 0 1)", "termination": "Y, with Pt at 0.57 Å beneath it as cut"}, "method": {"name": "r²SCAN on a slab", "program": "dft", "known_error": "In our r²SCAN tests, work functions were 0.2 eV too low on average and up to 0.7 (37 faces of 16 crystals), and five elements' mean surface energies within 21% of measurement; compounds' are untested."}, "notes": ["The surface stress is rough: in our test on one face of a metal, it went from 0.8 to 1.9 N/m with the mesh and the thickness.", "The cut breaks 20.9 Y–Zn (3.14 Å), 13.9 Y–Pt (2.96 Å), 7.0 Pt–Zn (2.69 Å) and 7.0 Y–Y (3.61 Å) bonds per nm², for the two new faces together.", "The slab is bare and stoichiometric. A learned potential (PET-OMat) chose its cut and starting positions, from which r²SCAN relaxed it. A reconstruction may have been missed, and no other thickness was tried.", "The values leave out spin–orbit coupling."], "caution": "The crystal's structure or ground state is in some doubt; see the notes after the results.", "structure": {"cell": {"a": 6.934, "b": 4.143, "c": 8.092}, "sites": [["Y", "4c", 0.039, 0.25, 0.1878], ["Pt", "4c", 0.2566, 0.25, 0.8823], ["Zn", "4c", 0.1412, 0.25, 0.5653]], "relaxed_in": "r²SCAN", "starting_structure": "a calculated one from the Materials Cloud three-dimensional crystals database, as copied in the data set Massive Atomic Diversity", "slab": {"atoms": 24, "thickness_A": 16.2, "surface_cell": {"a": 4.14, "b": 6.93, "gamma": 90.0}}}, "values": {"surface_energy_J_per_m2": 1.48, "work_function_eV": 2.98, "tensile_surface_stress_averaged_over_directions_N_per_m": 0.6, "outer_atoms_move_out_from_slab_middle_A": {"Y": -0.13}}, "ground_state": {"method": "r²SCAN", "program": "dft", "energy_above_hull_meV_per_atom": 0, "magnetic_order": "none"}, "notes_on_the_results": {"notes": ["Another cut of this face gives 1.51 J/m².", "The remaining notes are on the crystal's structure and ground state.", "Learned potentials relaxed some other structures of this formula and put them higher, and DFT didn't calculate them, so one may still be lower."]}, "run_times": {"this_property": ["The learned potential PET-OMat, first guess at the structure, which DFT may not use (12 atoms): 8 s on 4 vCPUs (AMD EPYC).", "The learned potential PET-OMat, screening and relaxations of candidate slabs, 3 runs (at most 112 atoms): from 45 s (1 face) to 3.7 min (13 faces) on 16 vCPUs (AMD EPYC), summing to 5.2 min.", "r²SCAN relaxation in a fixed cell, 4 runs (cell with vacuum): from 28 s (24 atoms, 54 k-points, 4 steps) to 52 s (48 atoms, 20 k-points, 4 steps) on 16 vCPUs (AMD EPYC), summing to 2.5 min.", "r²SCAN single point, 7 runs: from 19 s (12 atoms, 1,008 k-points) to 52 s (24 atoms, 112 k-points, cell with vacuum) on 16 vCPUs (AMD EPYC), summing to 3.7 min.", "Together these used 3.1 vCPU-hours.", "These runs were for 4 cuts of its faces together."]}}